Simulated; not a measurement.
{"material": "amorphous Ge₀.₈Si₀.₂O₂ on 4H-SiC", "family": "amorphous insulators on GaN and silicon carbide", "design": {"channel": "4H-SiC", "host": "Ge", "guest": "Si", "share": 0.2, "nitrogen": 0}, "what": "one periodic stack of amorphous Ge₀.₈Si₀.₂O₂ and 4H-SiC(0001), with two interfaces", "formula": "C120Ge28H24O82Si127", "method": "Quenched from the melt with the learned potential PET-MAD, and partly relaxed in r²SCAN with the channel's inner planes held. The barriers use this stack's line-up, HSE06 edges for the channel, and dielectric-dependent PBE0 edges for the vibrating glass. The channel is two mirrored halves, whose backs are capped with hydrogen and face each other across a gap.", "check_against_measurements": {"summary": "Barriers for holes were compared with 18 photoemission values from three groups, mostly of simple oxides on GaN. A change of insulator within one group's values was 0.63 eV off, against 1.03 eV for predicting no change, but among the metal oxides alone it was hardly better than predicting no change. Barriers for electrons failed the same check (1.6 eV off, no better than no change), and oxynitrides, the interface's own dipole and the other properties are unchecked.", "properties": {"barrier for holes": {"bar": "missed, with an error in a change of 0.63 eV, where 0.5 was allowed and predicting no change gives 1.03", "least_change_taken_as_resolved": "0.65 eV"}}, "failed": {"barrier for electrons": "an error in a change of 1.63 eV, against a bar of 0.50 and 1.60 for predicting no change"}}, "known_limit": "Against 12 measured cases on GaN and SiC, ten of this method's conduction edges were within about 0.8 eV, as often high as low. MgO's was about 3 eV too low, and that of an oxide of Al and Ti 1.5 eV too high. So a change in the barrier for electrons between insulators was no better than predicting none.", "caveats": ["By our own rule, a cell is partly crystallised if its cations' strongest Bragg peak is over half a perfect crystal's. Glassy ones have 0.15 to 0.4 of it, and some lie between.", "The hybrid's gaps of these glasses can miss those of real films by about 2 eV either way. Silica's is 9.9 eV against a measured 8.9 (Afanas'ev and Stesmans, 2000), and MgO's barriers on GaN are 2.3 eV for holes and 0.1 for electrons, against a measured 1.2 and 2.8 (Supardan and colleagues, 2019)."], "quench_ps": 14.1, "partly_crystallised": false, "strongest_bragg_peak_of_the_cations": 0.261, "barriers_ev": {"electrons": 0.451, "holes": 3.549}, "r2scan_gap_at_one_k_point_ev": 2.325, "largest_force_left_ev_angstrom": 0.081, "structure_from_learned_potential": {"lattice_angstrom": [[9.228, 5.328, 0.0], [-9.228, 5.328, 0.0], [0.0, 0.0, 47.351]], "sites_fractional": [["Si", 0.0005, 0.5011, 0.5777], ["Si", 0.1642, 0.8316, 0.5768], ["Si", 0.0039, 1.0, 0.5794], ["Si", 0.1694, 0.334, 0.577], ["Si", 0.3312, 0.6622, 0.5787], ["Si", 0.3353, 0.1674, 0.5786], ["Si", 0.5079, 0.5056, 0.5788], ["Si", 0.6648, 0.8395, 0.5801], ["Si", 0.4916, 0.9991, 0.5802], ["Si", 0.6684, 0.3359, 0.5786], ["Si", 0.8406, 0.6755, 0.5803], ["Si", 0.8381, 0.1722, 0.5798], ["C", 0.1676, 0.6655, 0.565], ["C", 0.3316, 0.0006, 0.5646], ["C", 0.1684, 0.1671, 0.5655], ["C", 0.3378, 0.5007, 0.5651], ["C", 0.496, 0.8338, 0.5665], ["C", 0.5019, 0.3358, 0.5656], ["C", 0.6715, 0.674, 0.5665], ["C", 0.8358, 0.0035, 0.5671], ["C", 0.6658, 0.1653, 0.5669], ["C", 0.8343, 0.504, 0.5658], ["C", 0.0009, 0.8357, 0.5641], ["C", 0.0017, 0.335, 0.5648], ["Si", 0.1669, 0.6663, 0.5253], ["Si", 0.3332, 0.0002, 0.5253], ["Si", 0.1668, 0.1661, 0.5256], ["Si", 0.3344, 0.5003, 0.5254], ["Si", 0.4991, 0.8335, 0.5261], ["Si", 0.5002, 0.3338, 0.5257], ["Si", 0.6679, 0.6684, 0.5262], ["Si", 0.8338, 0.0005, 0.5264], ["Si", 0.6663, 0.166, 0.5263], ["Si", 0.8334, 0.5012, 0.5259], ["Si", 0.9996, 0.8336, 0.5252], ["Si", 0.9998, 0.3332, 0.5253], ["C", 0.1667, 0.5, 0.5124], ["C", 0.3333, 0.8333, 0.5124], ["C", 0.1667, 1.0, 0.5124], ["C", 0.3333, 0.3333, 0.5124], ["C", 0.5, 0.6667, 0.5124], ["C", 0.5, 0.1667, 0.5124], ["C", 0.6667, 0.5, 0.5124], ["C", 0.8333, 0.8333, 0.5124], ["C", 0.6667, 1.0, 0.5124], ["C", 0.8333, 0.3333, 0.5124], ["C", 0.0, 0.6667, 0.5124], ["C", 0.0, 0.1667, 0.5124], ["Si", 0.1667, 0.5, 0.4724], ["Si", 0.3333, 0.8333, 0.4724], ["Si", 0.1667, 1.0, 0.4724], ["Si", 0.3333, 0.3333, 0.4724], ["Si", 0.5, 0.6667, 0.4724], ["Si", 0.5, 0.1667, 0.4724], ["Si", 0.6667, 0.5, 0.4724], ["Si", 0.8333, 0.8333, 0.4724], ["Si", 0.6667, 1.0, 0.4724], ["Si", 0.8333, 0.3333, 0.4724], ["Si", 0.0, 0.6667, 0.4724], ["Si", 0.0, 0.1667, 0.4724], ["C", 0.1667, 0.6667, 0.4591], ["C", 0.3333, 0.0, 0.4591], ["C", 0.1667, 0.1667, 0.4591], ["C", 0.3333, 0.5, 0.4591], ["C", 0.5, 0.8333, 0.4591], ["C", 0.5, 0.3333, 0.4591], ["C", 0.6667, 0.6667, 0.4591], ["C", 0.8333, 0.0, 0.4591], ["C", 0.6667, 0.1667, 0.4591], ["C", 0.8333, 0.5, 0.4591], ["C", 0.0, 0.8333, 0.4591], ["C", 0.0, 0.3333, 0.4591], ["Si", 0.1667, 0.6667, 0.4192], ["Si", 0.3333, 0.0, 0.4192], ["Si", 0.1667, 0.1667, 0.4192], ["Si", 0.3333, 0.5, 0.4192], ["Si", 0.5, 0.8333, 0.4192], ["Si", 0.5, 0.3333, 0.4192], ["Si", 0.6667, 0.6667, 0.4192], ["Si", 0.8333, 0.0, 0.4192], ["Si", 0.6667, 0.1667, 0.4192], ["Si", 0.8333, 0.5, 0.4192], ["Si", 0.0, 0.8333, 0.4192], ["Si", 0.0, 0.3333, 0.4192], ["C", 1.0, 0.5, 0.406], ["C", 0.1667, 0.8333, 0.406], ["C", 0.0, 0.0, 0.406], ["C", 0.1667, 0.3333, 0.406], ["C", 0.3333, 0.6667, 0.406], ["C", 0.3333, 0.1667, 0.406], ["C", 0.5, 0.5, 0.406], ["C", 0.6667, 0.8333, 0.406], ["C", 0.5, 1.0, 0.406], ["C", 0.6667, 0.3333, 0.406], ["C", 0.8333, 0.6667, 0.406], ["C", 0.8333, 0.1667, 0.406], ["Si", 1.0, 0.5, 0.366], ["Si", 0.1667, 0.8333, 0.366], ["Si", 0.0, 0.0, 0.366], ["Si", 0.1667, 0.3333, 0.366], ["Si", 0.3333, 0.6667, 0.366], ["Si", 0.3333, 0.1667, 0.366], ["Si", 0.5, 0.5, 0.366], ["Si", 0.6667, 0.8333, 0.366], ["Si", 0.5, 1.0, 0.366], ["Si", 0.6667, 0.3333, 0.366], ["Si", 0.8333, 0.6667, 0.366], ["Si", 0.8333, 0.1667, 0.366], ["C", 0.1667, 0.6667, 0.3527], ["C", 0.3333, 0.0, 0.3527], ["C", 0.1667, 0.1667, 0.3527], ["C", 0.3333, 0.5, 0.3527], ["C", 0.5, 0.8333, 0.3527], ["C", 0.5, 0.3333, 0.3527], ["C", 0.6667, 0.6667, 0.3527], ["C", 0.8333, 0.0, 0.3527], ["C", 0.6667, 0.1667, 0.3527], ["C", 0.8333, 0.5, 0.3527], ["C", 0.0, 0.8333, 0.3527], ["C", 0.0, 0.3333, 0.3527], ["H", 0.1667, 0.6667, 0.3301], ["H", 0.3333, 0.0, 0.3301], ["H", 0.1667, 0.1667, 0.3301], ["H", 0.3333, 0.5, 0.3301], ["H", 0.5, 0.8333, 0.3301], ["H", 0.5, 0.3333, 0.3301], ["H", 0.6667, 0.6667, 0.3301], ["H", 0.8333, 0.0, 0.3301], ["H", 0.6667, 0.1667, 0.3301], ["H", 0.8333, 0.5, 0.3301], ["H", 0.0, 0.8333, 0.3301], ["H", 0.0, 0.3333, 0.3301], ["Si", 0.0042, 0.5058, 0.001], ["Si", 0.1681, 0.8398, 0.0005], ["Si", 0.0006, 0.0038, 0.9998], ["Si", 0.1609, 0.338, 0.9983], ["Si", 0.3387, 0.6717, 0.9986], ["Si", 0.3355, 0.1704, 0.0002], ["Si", 0.5, 0.5018, 0.0008], ["Si", 0.6679, 0.8385, 0.9997], ["Si", 0.4958, 0.0006, 0.0014], ["Si", 0.6677, 0.3379, 0.0017], ["Si", 0.8352, 0.6699, 0.0009], ["Si", 0.8372, 0.1765, 0.9987], ["C", 0.1724, 0.6744, 0.0125], ["C", 0.3321, 0.0038, 0.0142], ["C", 0.1678, 0.1717, 0.0118], ["C", 0.3321, 0.5026, 0.0124], ["C", 0.5015, 0.8365, 0.0135], ["C", 0.4996, 0.3356, 0.014], ["C", 0.6679, 0.6707, 0.0131], ["C", 0.8348, 0.0059, 0.0121], ["C", 0.666, 0.1679, 0.0128], ["C", 0.8355, 0.5043, 0.0139], ["C", 0.0012, 0.8373, 0.0138], ["C", 0.9994, 0.3378, 0.0144], ["Si", 0.1681, 0.6681, 0.0529], ["Si", 0.3328, 0.0005, 0.0537], ["Si", 0.1668, 0.1679, 0.0525], ["Si", 0.3325, 0.5003, 0.0526], ["Si", 0.5001, 0.8334, 0.0532], ["Si", 0.4995, 0.3335, 0.0535], ["Si", 0.6669, 0.6676, 0.0531], ["Si", 0.8337, 0.0013, 0.0526], ["Si", 0.667, 0.1667, 0.053], ["Si", 0.8338, 0.5007, 0.0535], ["Si", 0.0003, 0.834, 0.0534], ["Si", 0.9999, 0.3337, 0.0533], ["C", 0.1667, 0.5, 0.0664], ["C", 0.3333, 0.8333, 0.0664], ["C", 0.1667, 1.0, 0.0664], ["C", 0.3333, 0.3333, 0.0664], ["C", 0.5, 0.6667, 0.0664], ["C", 0.5, 0.1667, 0.0664], ["C", 0.6667, 0.5, 0.0664], ["C", 0.8333, 0.8333, 0.0664], ["C", 0.6667, 1.0, 0.0664], ["C", 0.8333, 0.3333, 0.0664], ["C", 0.0, 0.6667, 0.0664], ["C", 0.0, 0.1667, 0.0664], ["Si", 0.1667, 0.5, 0.1063], ["Si", 0.3333, 0.8333, 0.1063], ["Si", 0.1667, 1.0, 0.1063], ["Si", 0.3333, 0.3333, 0.1063], ["Si", 0.5, 0.6667, 0.1063], ["Si", 0.5, 0.1667, 0.1063], ["Si", 0.6667, 0.5, 0.1063], ["Si", 0.8333, 0.8333, 0.1063], ["Si", 0.6667, 1.0, 0.1063], ["Si", 0.8333, 0.3333, 0.1063], ["Si", 0.0, 0.6667, 0.1063], ["Si", 0.0, 0.1667, 0.1063], ["C", 0.1667, 0.6667, 0.1197], ["C", 0.3333, 0.0, 0.1197], ["C", 0.1667, 0.1667, 0.1197], ["C", 0.3333, 0.5, 0.1197], ["C", 0.5, 0.8333, 0.1197], ["C", 0.5, 0.3333, 0.1197], ["C", 0.6667, 0.6667, 0.1197], ["C", 0.8333, 0.0, 0.1197], ["C", 0.6667, 0.1667, 0.1197], ["C", 0.8333, 0.5, 0.1197], ["C", 0.0, 0.8333, 0.1197], ["C", 0.0, 0.3333, 0.1197], ["Si", 0.1667, 0.6667, 0.1595], ["Si", 0.3333, 0.0, 0.1595], ["Si", 0.1667, 0.1667, 0.1595], ["Si", 0.3333, 0.5, 0.1595], ["Si", 0.5, 0.8333, 0.1595], ["Si", 0.5, 0.3333, 0.1595], ["Si", 0.6667, 0.6667, 0.1595], ["Si", 0.8333, 0.0, 0.1595], ["Si", 0.6667, 0.1667, 0.1595], ["Si", 0.8333, 0.5, 0.1595], ["Si", 0.0, 0.8333, 0.1595], ["Si", 0.0, 0.3333, 0.1595], ["C", 1.0, 0.5, 0.1727], ["C", 0.1667, 0.8333, 0.1727], ["C", 0.0, 0.0, 0.1727], ["C", 0.1667, 0.3333, 0.1727], ["C", 0.3333, 0.6667, 0.1727], ["C", 0.3333, 0.1667, 0.1727], ["C", 0.5, 0.5, 0.1727], ["C", 0.6667, 0.8333, 0.1727], ["C", 0.5, 1.0, 0.1727], ["C", 0.6667, 0.3333, 0.1727], ["C", 0.8333, 0.6667, 0.1727], ["C", 0.8333, 0.1667, 0.1727], ["Si", 1.0, 0.5, 0.2127], ["Si", 0.1667, 0.8333, 0.2127], ["Si", 0.0, 0.0, 0.2127], ["Si", 0.1667, 0.3333, 0.2127], ["Si", 0.3333, 0.6667, 0.2127], ["Si", 0.3333, 0.1667, 0.2127], ["Si", 0.5, 0.5, 0.2127], ["Si", 0.6667, 0.8333, 0.2127], ["Si", 0.5, 1.0, 0.2127], ["Si", 0.6667, 0.3333, 0.2127], ["Si", 0.8333, 0.6667, 0.2127], ["Si", 0.8333, 0.1667, 0.2127], ["C", 0.1667, 0.6667, 0.226], ["C", 0.3333, 0.0, 0.226], ["C", 0.1667, 0.1667, 0.226], ["C", 0.3333, 0.5, 0.226], ["C", 0.5, 0.8333, 0.226], ["C", 0.5, 0.3333, 0.226], ["C", 0.6667, 0.6667, 0.226], ["C", 0.8333, 0.0, 0.226], ["C", 0.6667, 0.1667, 0.226], ["C", 0.8333, 0.5, 0.226], ["C", 0.0, 0.8333, 0.226], ["C", 0.0, 0.3333, 0.226], ["H", 0.1667, 0.6667, 0.2486], ["H", 0.3333, 0.0, 0.2486], ["H", 0.1667, 0.1667, 0.2486], ["H", 0.3333, 0.5, 0.2486], ["H", 0.5, 0.8333, 0.2486], ["H", 0.5, 0.3333, 0.2486], ["H", 0.6667, 0.6667, 0.2486], ["H", 0.8333, 0.0, 0.2486], ["H", 0.6667, 0.1667, 0.2486], ["H", 0.8333, 0.5, 0.2486], ["H", 0.0, 0.8333, 0.2486], ["H", 0.0, 0.3333, 0.2486], ["O", 0.9597, 0.0962, 0.7821], ["O", 0.4757, 0.876, 0.7164], ["O", 0.1978, 0.7762, 0.6942], ["Si", 0.8146, 0.0825, 0.6928], ["Ge", 0.5391, 0.5271, 0.7455], ["Si", 0.6908, 0.3455, 0.9348], ["O", 0.4541, 0.3616, 0.727], ["O", 0.6568, 0.952, 0.7659], ["Ge", 0.5946, 0.4562, 0.8044], ["O", 0.0037, 0.4971, 0.6123], ["O", 0.0509, 0.144, 0.9006], ["O", 0.7824, 0.3778, 0.854], ["Ge", 0.936, 0.3498, 0.6355], ["Ge", 0.1205, 0.3837, 0.6984], ["O", 0.1912, 0.2155, 0.8211], ["O", 0.3579, 0.6822, 0.9638], ["O", 0.5077, 0.6685, 0.7368], ["Ge", 0.8507, 0.4275, 0.7821], ["O", 0.0033, 0.9203, 0.858], ["O", 0.3464, 0.1647, 0.9652], ["O", 0.985, 0.8229, 0.9147], ["O", 0.5236, 0.6457, 0.9184], ["O", 0.9939, 0.7928, 0.7209], ["O", 0.6634, 0.8429, 0.9649], ["Ge", 0.6066, 0.8475, 0.6493], ["O", 0.9758, 0.8253, 0.6669], ["O", 0.2952, 0.9886, 0.9122], ["Ge", 0.3433, 0.7483, 0.6932], ["Ge", 0.8846, 0.8141, 0.8848], ["Ge", 0.8022, 0.106, 0.7796], ["O", 0.676, 0.3414, 0.6127], ["O", 0.0181, 0.9936, 0.6137], ["O", 0.4959, 0.387, 0.8353], ["O", 0.9818, 0.1978, 0.6854], ["O", 0.5067, 0.5044, 0.9669], ["O", 0.8471, 0.2012, 0.9644], ["Ge", 0.8877, 0.0947, 0.8839], ["Ge", 0.2575, 0.4831, 0.6341], ["Ge", 0.0299, 0.8515, 0.6314], ["O", 0.7614, 0.595, 0.8173], ["O", 0.6652, 0.3469, 0.968], ["O", 0.8639, 0.6992, 0.6144], ["Ge", 0.8369, 0.5623, 0.8476], ["O", 0.2428, 0.1529, 0.7645], ["Ge", 0.1878, 0.3293, 0.9021], ["O", 0.0182, 0.5148, 0.9671], ["O", 0.8517, 0.681, 0.966], ["O", 0.4302, 0.7984, 0.6597], ["O", 0.9341, 0.2056, 0.8537], ["O", 0.3477, 0.1635, 0.6129], ["O", 0.2786, 0.5628, 0.6982], ["O", 0.7296, 0.0139, 0.6635], ["O", 0.3331, 0.1778, 0.8725], ["Si", 0.5459, 0.5401, 0.6474], ["O", 0.5702, 0.1662, 0.9274], ["O", 0.7852, 0.6311, 0.8761], ["O", 0.1708, 0.3341, 0.6116], ["Ge", 0.611, 0.8569, 0.7334], ["O", 0.7853, 0.904, 0.8867], ["O", 0.5259, 0.5181, 0.6132], ["O", 0.22, 0.0702, 0.706], ["O", 0.7471, 0.1742, 0.7087], ["O", 0.7764, 0.9472, 0.7145], ["Si", 0.3492, 0.0386, 0.8787], ["O", 0.5027, 0.1606, 0.6579], ["Ge", 0.0997, 0.8623, 0.837], ["O", 0.9554, 0.4171, 0.8095], ["Si", 0.8373, 0.3285, 0.7237], ["Ge", 0.8769, 0.6252, 0.7344], ["O", 0.5133, 0.0632, 0.8774], ["O", 0.0223, 0.6744, 0.8406], ["O", 0.1661, 0.8607, 0.9645], ["O", 0.7673, 0.1329, 0.9012], ["Ge", 0.6512, 0.325, 0.649], ["Si", 0.5972, 0.0567, 0.9053], ["O", 0.0036, 0.4286, 0.7155], ["O", 0.1763, 0.3088, 0.7255], ["O", 0.6317, 0.7034, 0.6593], ["O", 0.8545, 0.1925, 0.6147], ["Ge", 0.2697, 0.2151, 0.7292], ["O", 0.8483, 0.3852, 0.9256], ["O", 0.7753, 0.4388, 0.7219], ["O", 0.9966, 0.9885, 0.965], ["O", 0.6248, 0.4354, 0.9194], ["O", 0.8176, 0.3495, 0.6609], ["O", 0.3238, 0.64, 0.6135], ["O", 0.4647, 0.9792, 0.9671], ["O", 0.1345, 0.3388, 0.9648], ["Ge", 0.8497, 0.2819, 0.8346], ["O", 0.7368, 0.1383, 0.8112], ["O", 0.6633, 0.354, 0.7874], ["O", 0.3276, 0.3347, 0.9219], ["O", 0.4888, 0.49, 0.7816], ["O", 0.3744, 0.4638, 0.6566], ["Ge", 0.1213, 0.0984, 0.7923], ["O", 0.6526, 0.8602, 0.6137], ["Si", 0.3777, 0.061, 0.6349], ["Ge", 0.123, 0.8901, 0.6917], ["Ge", 0.9879, 0.3645, 0.946], ["O", 0.2647, 0.9196, 0.8543], ["O", 0.6238, 0.4608, 0.6618], ["Ge", 0.3189, 0.2928, 0.8479], ["O", 0.0945, 0.4134, 0.9142], ["O", 0.8347, 0.2771, 0.7589], ["O", 0.7277, 0.6333, 0.7469], ["O", 0.1023, 0.4285, 0.6566], ["O", 0.1521, 0.8189, 0.6107], ["O", 0.2644, 0.394, 0.8683], ["O", 0.2301, 0.9704, 0.6529], ["Ge", 0.3762, 0.0446, 0.9453], ["Ge", 0.5136, 0.7677, 0.942], ["O", 0.4612, 0.9966, 0.6145], ["Ge", 0.9948, 0.8362, 0.9506], ["Ge", 0.4952, 0.4785, 0.9307], ["O", 0.5177, 0.8958, 0.9183], ["O", 0.1009, 0.9301, 0.8033], ["O", 0.9543, 0.5898, 0.7649]]}, "structure_after_r2scan": {"lattice_angstrom": [[9.228, 5.328, 0.0], [-9.228, 5.328, 0.0], [0.0, 0.0, 47.351]], "sites_fractional": [["Si", 0.9996, 0.498, 0.5778], ["Si", 0.1624, 0.829, 0.5773], ["Si", 0.0, 0.996, 0.5792], ["Si", 0.1681, 0.33, 0.5768], ["Si", 0.3301, 0.6585, 0.5787], ["Si", 0.3337, 0.1617, 0.5796], ["Si", 0.5058, 0.501, 0.5784], ["Si", 0.6632, 0.8349, 0.5794], ["Si", 0.4915, 0.9949, 0.58], ["Si", 0.6674, 0.3321, 0.5785], ["Si", 0.8351, 0.6682, 0.5788], ["Si", 0.8368, 0.1688, 0.5795], ["C", 0.1666, 0.6637, 0.5654], ["C", 0.3304, 0.9967, 0.565], ["C", 0.1671, 0.1627, 0.566], ["C", 0.3363, 0.4971, 0.565], ["C", 0.495, 0.8301, 0.5664], ["C", 0.4998, 0.3311, 0.5661], ["C", 0.6684, 0.6696, 0.5659], ["C", 0.8336, 0.0002, 0.5668], ["C", 0.6649, 0.1623, 0.5669], ["C", 0.833, 0.4997, 0.5655], ["C", 0.9986, 0.8318, 0.5642], ["C", 0.0011, 0.3323, 0.5648], ["Si", 0.1669, 0.6662, 0.5255], ["Si", 0.3328, 0.9995, 0.5255], ["Si", 0.1669, 0.1654, 0.5258], ["Si", 0.3343, 0.4997, 0.5254], ["Si", 0.4986, 0.8328, 0.526], ["Si", 0.4996, 0.3327, 0.5259], ["Si", 0.6673, 0.6676, 0.5258], ["Si", 0.8335, 0.0001, 0.5262], ["Si", 0.6661, 0.1653, 0.5263], ["Si", 0.8333, 0.5003, 0.5256], ["Si", 0.9995, 0.8332, 0.5252], ["Si", 0.9998, 0.3329, 0.5253], ["C", 0.1667, 0.5, 0.5124], ["C", 0.3333, 0.8333, 0.5124], ["C", 0.1667, 1.0, 0.5124], ["C", 0.3333, 0.3333, 0.5124], ["C", 0.5, 0.6667, 0.5124], ["C", 0.5, 0.1667, 0.5124], ["C", 0.6667, 0.5, 0.5124], ["C", 0.8333, 0.8333, 0.5124], ["C", 0.6667, 1.0, 0.5124], ["C", 0.8333, 0.3333, 0.5124], ["C", 0.0, 0.6667, 0.5124], ["C", 0.0, 0.1667, 0.5124], ["Si", 0.1667, 0.5, 0.4724], ["Si", 0.3333, 0.8333, 0.4724], ["Si", 0.1667, 1.0, 0.4724], ["Si", 0.3333, 0.3333, 0.4724], ["Si", 0.5, 0.6667, 0.4724], ["Si", 0.5, 0.1667, 0.4724], ["Si", 0.6667, 0.5, 0.4724], ["Si", 0.8333, 0.8333, 0.4724], ["Si", 0.6667, 1.0, 0.4724], ["Si", 0.8333, 0.3333, 0.4724], ["Si", 0.0, 0.6667, 0.4724], ["Si", 0.0, 0.1667, 0.4724], ["C", 0.1667, 0.6667, 0.4591], ["C", 0.3333, 0.0, 0.4591], ["C", 0.1667, 0.1667, 0.4591], ["C", 0.3333, 0.5, 0.4591], ["C", 0.5, 0.8333, 0.4591], ["C", 0.5, 0.3333, 0.4591], ["C", 0.6667, 0.6667, 0.4591], ["C", 0.8333, 0.0, 0.4591], ["C", 0.6667, 0.1667, 0.4591], ["C", 0.8333, 0.5, 0.4591], ["C", 0.0, 0.8333, 0.4591], ["C", 0.0, 0.3333, 0.4591], ["Si", 0.1667, 0.6667, 0.4192], ["Si", 0.3333, 0.0, 0.4192], ["Si", 0.1667, 0.1667, 0.4192], ["Si", 0.3333, 0.5, 0.4192], ["Si", 0.5, 0.8333, 0.4192], ["Si", 0.5, 0.3333, 0.4192], ["Si", 0.6667, 0.6667, 0.4192], ["Si", 0.8333, 0.0, 0.4192], ["Si", 0.6667, 0.1667, 0.4192], ["Si", 0.8333, 0.5, 0.4192], ["Si", 0.0, 0.8333, 0.4192], ["Si", 0.0, 0.3333, 0.4192], ["C", 1.0, 0.5, 0.406], ["C", 0.1667, 0.8333, 0.406], ["C", 0.0, 0.0, 0.406], ["C", 0.1667, 0.3333, 0.406], ["C", 0.3333, 0.6667, 0.406], ["C", 0.3333, 0.1667, 0.406], ["C", 0.5, 0.5, 0.406], ["C", 0.6667, 0.8333, 0.406], ["C", 0.5, 1.0, 0.406], ["C", 0.6667, 0.3333, 0.406], ["C", 0.8333, 0.6667, 0.406], ["C", 0.8333, 0.1667, 0.406], ["Si", 1.0, 0.5, 0.366], ["Si", 0.1667, 0.8333, 0.366], ["Si", 0.0, 0.0, 0.366], ["Si", 0.1667, 0.3333, 0.366], ["Si", 0.3333, 0.6667, 0.366], ["Si", 0.3333, 0.1667, 0.366], ["Si", 0.5, 0.5, 0.366], ["Si", 0.6667, 0.8333, 0.366], ["Si", 0.5, 1.0, 0.366], ["Si", 0.6667, 0.3333, 0.366], ["Si", 0.8333, 0.6667, 0.366], ["Si", 0.8333, 0.1667, 0.366], ["C", 0.1667, 0.6667, 0.3527], ["C", 0.3333, 0.0, 0.3527], ["C", 0.1667, 0.1667, 0.3527], ["C", 0.3333, 0.5, 0.3527], ["C", 0.5, 0.8333, 0.3527], ["C", 0.5, 0.3333, 0.3527], ["C", 0.6667, 0.6667, 0.3527], ["C", 0.8333, 0.0, 0.3527], ["C", 0.6667, 0.1667, 0.3527], ["C", 0.8333, 0.5, 0.3527], ["C", 0.0, 0.8333, 0.3527], ["C", 0.0, 0.3333, 0.3527], ["H", 0.1667, 0.6667, 0.3301], ["H", 0.3333, 0.0, 0.3301], ["H", 0.1667, 0.1667, 0.3301], ["H", 0.3333, 0.5, 0.3301], ["H", 0.5, 0.8333, 0.3301], ["H", 0.5, 0.3333, 0.3301], ["H", 0.6667, 0.6667, 0.3301], ["H", 0.8333, 0.0, 0.3301], ["H", 0.6667, 0.1667, 0.3301], ["H", 0.8333, 0.5, 0.3301], ["H", 0.0, 0.8333, 0.3301], ["H", 0.0, 0.3333, 0.3301], ["Si", 0.0023, 0.5023, 0.0006], ["Si", 0.1677, 0.8371, 0.001], ["Si", 0.9995, 0.0014, 0.9997], ["Si", 0.1602, 0.3353, 0.9983], ["Si", 0.337, 0.6682, 0.9988], ["Si", 0.3348, 0.1677, 0.0002], ["Si", 0.4985, 0.4982, 0.0008], ["Si", 0.666, 0.8349, 0.9995], ["Si", 0.4954, 0.9975, 0.0015], ["Si", 0.6665, 0.3344, 0.0014], ["Si", 0.8339, 0.6668, 0.0008], ["Si", 0.836, 0.1729, 0.9988], ["C", 0.1704, 0.671, 0.0123], ["C", 0.3318, 0.0015, 0.0143], ["C", 0.1669, 0.1692, 0.0117], ["C", 0.3313, 0.4997, 0.0125], ["C", 0.5006, 0.8336, 0.0135], ["C", 0.4992, 0.3332, 0.0139], ["C", 0.6667, 0.6677, 0.0128], ["C", 0.8334, 0.0026, 0.0119], ["C", 0.6653, 0.1654, 0.0127], ["C", 0.8342, 0.5014, 0.0136], ["C", 0.0003, 0.8349, 0.0136], ["C", 0.9986, 0.3353, 0.0142], ["Si", 0.1678, 0.6675, 0.0529], ["Si", 0.3327, 0.0002, 0.0537], ["Si", 0.1667, 0.1675, 0.0525], ["Si", 0.3323, 0.4997, 0.0526], ["Si", 0.5001, 0.833, 0.0532], ["Si", 0.4993, 0.333, 0.0534], ["Si", 0.6667, 0.667, 0.053], ["Si", 0.8333, 0.0007, 0.0525], ["Si", 0.6668, 0.1662, 0.053], ["Si", 0.8335, 0.5001, 0.0533], ["Si", 0.0002, 0.8336, 0.0534], ["Si", 0.9996, 0.3334, 0.0532], ["C", 0.1667, 0.5, 0.0664], ["C", 0.3333, 0.8333, 0.0664], ["C", 0.1667, 1.0, 0.0664], ["C", 0.3333, 0.3333, 0.0664], ["C", 0.5, 0.6667, 0.0664], ["C", 0.5, 0.1667, 0.0664], ["C", 0.6667, 0.5, 0.0664], ["C", 0.8333, 0.8333, 0.0664], ["C", 0.6667, 1.0, 0.0664], ["C", 0.8333, 0.3333, 0.0664], ["C", 0.0, 0.6667, 0.0664], ["C", 0.0, 0.1667, 0.0664], ["Si", 0.1667, 0.5, 0.1063], ["Si", 0.3333, 0.8333, 0.1063], ["Si", 0.1667, 1.0, 0.1063], ["Si", 0.3333, 0.3333, 0.1063], ["Si", 0.5, 0.6667, 0.1063], ["Si", 0.5, 0.1667, 0.1063], ["Si", 0.6667, 0.5, 0.1063], ["Si", 0.8333, 0.8333, 0.1063], ["Si", 0.6667, 1.0, 0.1063], ["Si", 0.8333, 0.3333, 0.1063], ["Si", 0.0, 0.6667, 0.1063], ["Si", 0.0, 0.1667, 0.1063], ["C", 0.1667, 0.6667, 0.1197], ["C", 0.3333, 0.0, 0.1197], ["C", 0.1667, 0.1667, 0.1197], ["C", 0.3333, 0.5, 0.1197], ["C", 0.5, 0.8333, 0.1197], ["C", 0.5, 0.3333, 0.1197], ["C", 0.6667, 0.6667, 0.1197], ["C", 0.8333, 0.0, 0.1197], ["C", 0.6667, 0.1667, 0.1197], ["C", 0.8333, 0.5, 0.1197], ["C", 0.0, 0.8333, 0.1197], ["C", 0.0, 0.3333, 0.1197], ["Si", 0.1667, 0.6667, 0.1595], ["Si", 0.3333, 0.0, 0.1595], ["Si", 0.1667, 0.1667, 0.1595], ["Si", 0.3333, 0.5, 0.1595], ["Si", 0.5, 0.8333, 0.1595], ["Si", 0.5, 0.3333, 0.1595], ["Si", 0.6667, 0.6667, 0.1595], ["Si", 0.8333, 0.0, 0.1595], ["Si", 0.6667, 0.1667, 0.1595], ["Si", 0.8333, 0.5, 0.1595], ["Si", 0.0, 0.8333, 0.1595], ["Si", 0.0, 0.3333, 0.1595], ["C", 1.0, 0.5, 0.1727], ["C", 0.1667, 0.8333, 0.1727], ["C", 0.0, 0.0, 0.1727], ["C", 0.1667, 0.3333, 0.1727], ["C", 0.3333, 0.6667, 0.1727], ["C", 0.3333, 0.1667, 0.1727], ["C", 0.5, 0.5, 0.1727], ["C", 0.6667, 0.8333, 0.1727], ["C", 0.5, 1.0, 0.1727], ["C", 0.6667, 0.3333, 0.1727], ["C", 0.8333, 0.6667, 0.1727], ["C", 0.8333, 0.1667, 0.1727], ["Si", 1.0, 0.5, 0.2127], ["Si", 0.1667, 0.8333, 0.2127], ["Si", 0.0, 0.0, 0.2127], ["Si", 0.1667, 0.3333, 0.2127], ["Si", 0.3333, 0.6667, 0.2127], ["Si", 0.3333, 0.1667, 0.2127], ["Si", 0.5, 0.5, 0.2127], ["Si", 0.6667, 0.8333, 0.2127], ["Si", 0.5, 1.0, 0.2127], ["Si", 0.6667, 0.3333, 0.2127], ["Si", 0.8333, 0.6667, 0.2127], ["Si", 0.8333, 0.1667, 0.2127], ["C", 0.1667, 0.6667, 0.226], ["C", 0.3333, 0.0, 0.226], ["C", 0.1667, 0.1667, 0.226], ["C", 0.3333, 0.5, 0.226], ["C", 0.5, 0.8333, 0.226], ["C", 0.5, 0.3333, 0.226], ["C", 0.6667, 0.6667, 0.226], ["C", 0.8333, 0.0, 0.226], ["C", 0.6667, 0.1667, 0.226], ["C", 0.8333, 0.5, 0.226], ["C", 0.0, 0.8333, 0.226], ["C", 0.0, 0.3333, 0.226], ["H", 0.1667, 0.6667, 0.2486], ["H", 0.3333, 0.0, 0.2486], ["H", 0.1667, 0.1667, 0.2486], ["H", 0.3333, 0.5, 0.2486], ["H", 0.5, 0.8333, 0.2486], ["H", 0.5, 0.3333, 0.2486], ["H", 0.6667, 0.6667, 0.2486], ["H", 0.8333, 0.0, 0.2486], ["H", 0.6667, 0.1667, 0.2486], ["H", 0.8333, 0.5, 0.2486], ["H", 0.0, 0.8333, 0.2486], ["H", 0.0, 0.3333, 0.2486], ["O", 0.9533, 0.0667, 0.7797], ["O", 0.4716, 0.8491, 0.7163], ["O", 0.1892, 0.7416, 0.694], ["Si", 0.8146, 0.0644, 0.6915], ["Ge", 0.5463, 0.5052, 0.7455], ["Si", 0.6845, 0.3315, 0.9344], ["O", 0.4585, 0.3376, 0.7277], ["O", 0.6546, 0.9297, 0.7642], ["Ge", 0.587, 0.4293, 0.8051], ["O", 0.0033, 0.4936, 0.6125], ["O", 0.0412, 0.1252, 0.9011], ["O", 0.7774, 0.3546, 0.8525], ["Ge", 0.9393, 0.3446, 0.6351], ["Ge", 0.1216, 0.3612, 0.6977], ["O", 0.1707, 0.1923, 0.8205], ["O", 0.3523, 0.6747, 0.9639], ["O", 0.5184, 0.6459, 0.7346], ["Ge", 0.8588, 0.4086, 0.7816], ["O", 0.9878, 0.8906, 0.8564], ["O", 0.3458, 0.1593, 0.9651], ["O", 0.9882, 0.8191, 0.9147], ["O", 0.5138, 0.6307, 0.9187], ["O", 0.995, 0.772, 0.7188], ["O", 0.6588, 0.8346, 0.9646], ["Ge", 0.6034, 0.8348, 0.6484], ["O", 0.9841, 0.819, 0.6656], ["O", 0.2872, 0.9712, 0.9131], ["Ge", 0.3399, 0.7225, 0.6929], ["Ge", 0.8802, 0.7941, 0.8852], ["Ge", 0.7987, 0.0823, 0.7786], ["O", 0.6794, 0.3391, 0.6125], ["O", 0.0041, 0.9826, 0.6137], ["O", 0.4742, 0.3312, 0.8329], ["O", 0.9819, 0.1789, 0.6842], ["O", 0.5008, 0.4951, 0.9668], ["O", 0.8465, 0.1939, 0.9644], ["Ge", 0.8766, 0.0723, 0.8847], ["Ge", 0.2589, 0.476, 0.6339], ["Ge", 0.0049, 0.8316, 0.6293], ["O", 0.7328, 0.5748, 0.8219], ["O", 0.6627, 0.3382, 0.9676], ["O", 0.8486, 0.6828, 0.6135], ["Ge", 0.8272, 0.5391, 0.8482], ["O", 0.2434, 0.1355, 0.7649], ["Ge", 0.1793, 0.3103, 0.9017], ["O", 0.0147, 0.5085, 0.9665], ["O", 0.8522, 0.6775, 0.9659], ["O", 0.4272, 0.7792, 0.6596], ["O", 0.9229, 0.1788, 0.854], ["O", 0.3433, 0.1487, 0.6142], ["O", 0.2802, 0.5387, 0.6984], ["O", 0.7264, 0.0009, 0.6625], ["O", 0.3045, 0.1401, 0.8715], ["Si", 0.5468, 0.5313, 0.6468], ["O", 0.5631, 0.1538, 0.927], ["O", 0.7935, 0.6082, 0.879], ["O", 0.171, 0.3277, 0.6114], ["Ge", 0.6121, 0.8344, 0.7318], ["O", 0.7784, 0.8814, 0.8872], ["O", 0.5259, 0.5123, 0.6128], ["O", 0.2275, 0.0442, 0.7077], ["O", 0.7477, 0.1545, 0.7081], ["O", 0.7756, 0.9266, 0.7125], ["Si", 0.3328, 0.0101, 0.8793], ["O", 0.5133, 0.1569, 0.6577], ["Ge", 0.0902, 0.8355, 0.8366], ["O", 0.9591, 0.3877, 0.8086], ["Si", 0.8388, 0.3081, 0.723], ["Ge", 0.8846, 0.6076, 0.7337], ["O", 0.4996, 0.0431, 0.8774], ["O", 0.0069, 0.6462, 0.8367], ["O", 0.1676, 0.8598, 0.9644], ["O", 0.7549, 0.1118, 0.9008], ["Ge", 0.6574, 0.3212, 0.6488], ["Si", 0.5855, 0.0412, 0.9055], ["O", 0.0068, 0.4035, 0.7163], ["O", 0.1785, 0.2826, 0.7238], ["O", 0.6331, 0.6944, 0.6589], ["O", 0.8553, 0.1874, 0.6145], ["Ge", 0.2734, 0.1923, 0.7292], ["O", 0.842, 0.3709, 0.9251], ["O", 0.7804, 0.4208, 0.7214], ["O", 0.9956, 0.985, 0.9648], ["O", 0.6171, 0.4218, 0.9194], ["O", 0.8229, 0.3449, 0.6608], ["O", 0.322, 0.633, 0.6135], ["O", 0.4626, 0.9721, 0.9673], ["O", 0.134, 0.3357, 0.9646], ["Ge", 0.8451, 0.2572, 0.8337], ["O", 0.734, 0.1122, 0.8104], ["O", 0.6748, 0.3427, 0.7891], ["O", 0.3217, 0.3189, 0.9211], ["O", 0.4892, 0.4684, 0.7812], ["O", 0.3754, 0.4531, 0.6559], ["Ge", 0.1158, 0.0756, 0.7916], ["O", 0.6522, 0.85, 0.6132], ["Si", 0.3833, 0.0513, 0.636], ["Ge", 0.1369, 0.8739, 0.6891], ["Ge", 0.9849, 0.3564, 0.9459], ["O", 0.2449, 0.8811, 0.8567], ["O", 0.6271, 0.4552, 0.6615], ["Ge", 0.3011, 0.2611, 0.847], ["O", 0.0875, 0.3965, 0.9136], ["O", 0.8319, 0.2543, 0.7585], ["O", 0.7345, 0.6076, 0.7486], ["O", 0.1032, 0.4169, 0.6565], ["O", 0.1454, 0.8194, 0.6116], ["O", 0.255, 0.3689, 0.8675], ["O", 0.2541, 0.9548, 0.657], ["Ge", 0.3624, 0.0272, 0.9466], ["Ge", 0.507, 0.7551, 0.9422], ["O", 0.4627, 0.9871, 0.6145], ["Ge", 0.9936, 0.833, 0.9506], ["Ge", 0.4873, 0.4637, 0.931], ["O", 0.5063, 0.88, 0.9183], ["O", 0.1042, 0.9119, 0.8032], ["O", 0.9625, 0.57, 0.7643]]}, "definitions": "The barrier for holes is the channel's valence edge less the insulator's, and that for electrons is the insulator's conduction edge less the channel's. By our own rule, the glass's valence edge passes over one filled level for every 20 anions, which in oxides usually puts it 0.2 to 0.7 eV under the highest, and with nitrogen can put it further. Its conduction edge passes over up to as many empty levels that are spread over fewer than ten atoms.", "run_times": ["r²SCAN and HSE06 on the channel's crystal (8 atoms): 8 s on 16 vCPUs (Intel Xeon).", "melt, quench and vibrations of the glass with PET-MAD, 6 runs (120 atoms): 2,340 to 3,196 s each on 4 vCPUs (AMD EPYC).", "r²SCAN relaxation of the glass in the DFT code, 6 runs (120 atoms): 107 to 389 s each on 16 vCPUs (AMD EPYC, Intel Xeon).", "levels of the glass in the DFT code, once with HSE06 and twice with dielectric-dependent PBE0, 6 runs (120 atoms): 426 to 855 s each on 16 vCPUs (AMD EPYC, Intel Xeon).", "melt and quench of the insulator on the channel with PET-MAD, 10 runs (285 atoms): 647 to 4,274 s each on 16 vCPUs (AMD EPYC, Intel Xeon).", "r²SCAN relaxation of the stack in the DFT code, 10 runs (381 atoms): 244 to 818 s each on 16 vCPUs (Intel Xeon)."]}